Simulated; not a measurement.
{"formula": "Co3Ni4Rh", "space_group": "C2/m", "property": "electric field gradients and quadrupole couplings", "method": {"name": "r²SCAN", "program": "our DFT code", "known_error": "In our tests on 74 crystals, none a known magnet or with a U, 83 quadrupole couplings lay typically 10% from the measured ones, but small ones can be far off, and in four salts with nearly degenerate d orbitals Fe's Mössbauer splittings were mostly 1.6 to 3 times too large."}, "notes": ["The gradients are for atoms at rest. Vzz is the tensor's principal value of largest size. A coupling is the size of eQVzz/h, for the isotope's tabulated quadrupole moment Q (Stone, IAEA, INDC(NDS)-0833, 2021). A site's number counts its element's sites in the structure's order.", "The gradients are those of the magnetic state, whose order, uneven filling of the orbitals or slight distortion can give a site a gradient or an asymmetry that the structure's symmetry forbids. Where it makes a site's atoms differ, the largest is given. An NQR line leaves out the hyperfine field of that order, which would split it.", "The remaining notes are on the crystal's structure and ground state.", "r²SCAN puts the magnetic metals Cr, Fe and Co too low in energy beside many of their compounds, so one that has been made can seem unstable, most of all where that element is among its competing phases.", "r²SCAN can give a metal moments that are too large, or that the real one lacks, and can choose the wrong order."], "caution": "Some of these results are doubtful; see the notes after them.", "values": {"sites": {"Co1": {"Vzz_1e21_V_per_m2": 4.23, "asymmetry": 0.28, "Vzz_axis": "at 88° to its shortest bond (to Rh)", "isotope": "59Co", "quadrupole_coupling_size_MHz": 43.0, "highest_NQR_line_MHz": 9.14}, "Co2": {"Vzz_1e21_V_per_m2": 1.77, "asymmetry": 0.03, "Vzz_axis": "at 37° to its shortest bond (to Ni)", "isotope": "59Co", "quadrupole_coupling_size_MHz": 18.0, "highest_NQR_line_MHz": 3.85}, "Ni1": {"Vzz_1e21_V_per_m2": -0.59, "asymmetry": 0.28, "isotope": "61Ni", "quadrupole_coupling_size_MHz": 2.33, "highest_NQR_line_MHz": 1.18}, "Ni2": {"Vzz_1e21_V_per_m2": 0.61, "asymmetry": 0.97, "isotope": "61Ni", "quadrupole_coupling_size_MHz": 2.39, "highest_NQR_line_MHz": 1.37}, "Rh": {"Vzz_1e21_V_per_m2": 2.74, "asymmetry": 0.05}}}, "structure": {"cell": {"a": 16.921, "b": 2.519, "c": 4.313, "beta": 104.48}, "sites": [["Co", "2a", 0, 0, 0], ["Co", "4i", 0.2501, 0, 0.2492], ["Ni", "4i", 0.1285, 0, 0.4631], ["Ni", "4i", 0.3729, 0, 0.0324], ["Rh", "2d", 0, 0.5, 0.5]], "relaxed_in": "r²SCAN", "starting_structure": "a calculated one from the Alexandria database"}, "ground_state": {"method": "r²SCAN", "program": "our DFT code", "energy_above_hull_meV_per_atom": 52, "magnetic_order": "ferromagnetic"}, "notes_on_the_results": {"notes": ["By Löwdin's projections, Co1's d orbitals hold 7.69 electrons, and dxy + dx²−y² − (dxz + dyz)/2 − dz² is +0.07, with z along the axis of Vzz; Co2's d orbitals hold 7.73 electrons, and dxy + dx²−y² − (dxz + dyz)/2 − dz² is +0.07, with z along the axis of Vzz. These counts move charge from anions to cations, so they compare only between sites with like neighbours, and to about 0.03 electron. A positive imbalance makes Vzz more positive, but uneven p orbitals, which aren't counted, often outweigh it.", "The gradient at Ni1 and Ni2 is less sure than the known error says. In our repeats of gradients over 0.3 × 10²¹ V/m² that passed our other checks, our DFT code's and VASP's sizes differed by over a quarter at 17 of 48 sites of Ni and 12 of 44 of Ir, against 4% of all others.", "At Ni1, Ni2 and Rh, a coarser mesh of k-points may change the gradient by up to a quarter, or by 0.04 × 10²¹ V/m² where it is small.", "Where the asymmetry is near 1, Vzz's sign and axis say little.", "The remaining notes are on the crystal's structure and ground state.", "The ground state leaves out spin–orbit coupling, which is strong on Rh, and can change or remove the moments, and with them the order and any gap."]}, "run_times": {"this_property": ["Our DFT code, r²SCAN single point with electric field gradients, 2 runs (8 atoms, spin-polarised): 2.0 min (2,160 k-points) and 3.6 min (4,800 k-points) on 16 vCPUs (AMD EPYC).", "Our DFT code, r²SCAN single point (8 atoms, 960 k-points, spin-polarised): 69 s on 16 vCPUs (AMD EPYC).", "Together these used 1.8 vCPU-hours."]}}